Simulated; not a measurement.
{"material": "amorphous Ti₀.₉La₀.₁O₁.₉₅ on 4H-SiC", "family": "amorphous insulators on GaN and silicon carbide", "design": {"channel": "4H-SiC", "host": "Ti", "guest": "La", "share": 0.1, "nitrogen": 0}, "what": "one periodic stack of amorphous Ti₀.₉La₀.₁O₁.₉₅ and 4H-SiC(0001), with two interfaces", "formula": "La4Ti31C120H24O80Si120", "method": "Quenched from the melt with the learned potential PET-MAD, and partly relaxed in r²SCAN with the channel's inner planes held. The barriers use this stack's line-up, HSE06 edges for the channel, and dielectric-dependent PBE0 edges for the vibrating glass. The channel is two mirrored halves, whose backs are capped with hydrogen and face each other across a gap.", "check_against_measurements": {"summary": "Barriers for holes were compared with 18 photoemission values from three groups, mostly of simple oxides on GaN. A change of insulator within one group's values was 0.63 eV off, against 1.03 eV for predicting no change, but among the metal oxides alone it was hardly better than predicting no change. Barriers for electrons failed the same check (1.6 eV off, no better than no change), and oxynitrides, the interface's own dipole and the other properties are unchecked.", "properties": {"barrier for holes": {"bar": "missed, with an error in a change of 0.63 eV, where 0.5 was allowed and predicting no change gives 1.03", "least_change_taken_as_resolved": "0.65 eV"}}, "failed": {"barrier for electrons": "an error in a change of 1.63 eV, against a bar of 0.50 and 1.60 for predicting no change"}}, "known_limit": "Against 12 measured cases on GaN and SiC, ten of this method's conduction edges were within about 0.8 eV, as often high as low. MgO's was about 3 eV too low, and that of an oxide of Al and Ti 1.5 eV too high. So a change in the barrier for electrons between insulators was no better than predicting none.", "caveats": ["By our own rule, a cell is partly crystallised if its cations' strongest Bragg peak is over half a perfect crystal's. Glassy ones have 0.15 to 0.4 of it, and some lie between.", "The hybrid's gaps of these glasses can miss those of real films by about 2 eV either way. Silica's is 9.9 eV against a measured 8.9 (Afanas'ev and Stesmans, 2000), and MgO's barriers on GaN are 2.3 eV for holes and 0.1 for electrons, against a measured 1.2 and 2.8 (Supardan and colleagues, 2019)."], "quench_ps": 13.8, "partly_crystallised": false, "strongest_bragg_peak_of_the_cations": 0.272, "barriers_ev": {"electrons": -0.346, "holes": 1.963}, "r2scan_gap_at_one_k_point_ev": 1.902, "largest_force_left_ev_angstrom": 0.051, "structure_from_learned_potential": {"lattice_angstrom": [[9.228, 5.328, 0.0], [-9.228, 5.328, 0.0], [0.0, 0.0, 44.939]], "sites_fractional": [["Si", 0.9956, 0.5022, 0.6112], ["Si", 0.1666, 0.8415, 0.6114], ["Si", 0.0026, 0.008, 0.6114], ["Si", 0.1679, 0.34, 0.6108], ["Si", 0.3287, 0.6705, 0.6093], ["Si", 0.3341, 0.1712, 0.6099], ["Si", 0.4978, 0.5061, 0.6089], ["Si", 0.6653, 0.8354, 0.61], ["Si", 0.4986, 0.0068, 0.6108], ["Si", 0.6688, 0.3347, 0.6073], ["Si", 0.8257, 0.6649, 0.6109], ["Si", 0.8356, 0.1688, 0.6103], ["C", 0.1618, 0.6709, 0.5968], ["C", 0.3325, 0.0042, 0.5958], ["C", 0.1681, 0.1725, 0.5963], ["C", 0.3315, 0.5043, 0.5955], ["C", 0.4977, 0.8379, 0.5966], ["C", 0.5004, 0.3377, 0.596], ["C", 0.6648, 0.6691, 0.5952], ["C", 0.8349, 0.0028, 0.5964], ["C", 0.6679, 0.1667, 0.5953], ["C", 0.8332, 0.5037, 0.5954], ["C", 0.9964, 0.836, 0.598], ["C", 0.0002, 0.3378, 0.5966], ["Si", 0.1654, 0.6674, 0.5543], ["Si", 0.3331, 0.0004, 0.554], ["Si", 0.1667, 0.1676, 0.5541], ["Si", 0.3328, 0.5006, 0.5537], ["Si", 0.4995, 0.8344, 0.5543], ["Si", 0.4997, 0.334, 0.5537], ["Si", 0.6665, 0.667, 0.5537], ["Si", 0.8339, 0.0005, 0.5542], ["Si", 0.6669, 0.1659, 0.5536], ["Si", 0.8338, 0.501, 0.5537], ["Si", 0.9991, 0.8338, 0.5548], ["Si", 0.0001, 0.3342, 0.5543], ["C", 0.1667, 0.5, 0.5399], ["C", 0.3333, 0.8333, 0.5399], ["C", 0.1667, 1.0, 0.5399], ["C", 0.3333, 0.3333, 0.5399], ["C", 0.5, 0.6667, 0.5399], ["C", 0.5, 0.1667, 0.5399], ["C", 0.6667, 0.5, 0.5399], ["C", 0.8333, 0.8333, 0.5399], ["C", 0.6667, 1.0, 0.5399], ["C", 0.8333, 0.3333, 0.5399], ["C", 0.0, 0.6667, 0.5399], ["C", 0.0, 0.1667, 0.5399], ["Si", 0.1667, 0.5, 0.4977], ["Si", 0.3333, 0.8333, 0.4977], ["Si", 0.1667, 1.0, 0.4977], ["Si", 0.3333, 0.3333, 0.4977], ["Si", 0.5, 0.6667, 0.4977], ["Si", 0.5, 0.1667, 0.4977], ["Si", 0.6667, 0.5, 0.4977], ["Si", 0.8333, 0.8333, 0.4977], ["Si", 0.6667, 1.0, 0.4977], ["Si", 0.8333, 0.3333, 0.4977], ["Si", 0.0, 0.6667, 0.4977], ["Si", 0.0, 0.1667, 0.4977], ["C", 0.1667, 0.6667, 0.4837], ["C", 0.3333, 0.0, 0.4837], ["C", 0.1667, 0.1667, 0.4837], ["C", 0.3333, 0.5, 0.4837], ["C", 0.5, 0.8333, 0.4837], ["C", 0.5, 0.3333, 0.4837], ["C", 0.6667, 0.6667, 0.4837], ["C", 0.8333, 0.0, 0.4837], ["C", 0.6667, 0.1667, 0.4837], ["C", 0.8333, 0.5, 0.4837], ["C", 0.0, 0.8333, 0.4837], ["C", 0.0, 0.3333, 0.4837], ["Si", 0.1667, 0.6667, 0.4417], ["Si", 0.3333, 0.0, 0.4417], ["Si", 0.1667, 0.1667, 0.4417], ["Si", 0.3333, 0.5, 0.4417], ["Si", 0.5, 0.8333, 0.4417], ["Si", 0.5, 0.3333, 0.4417], ["Si", 0.6667, 0.6667, 0.4417], ["Si", 0.8333, 0.0, 0.4417], ["Si", 0.6667, 0.1667, 0.4417], ["Si", 0.8333, 0.5, 0.4417], ["Si", 0.0, 0.8333, 0.4417], ["Si", 0.0, 0.3333, 0.4417], ["C", 1.0, 0.5, 0.4278], ["C", 0.1667, 0.8333, 0.4278], ["C", 0.0, 0.0, 0.4278], ["C", 0.1667, 0.3333, 0.4278], ["C", 0.3333, 0.6667, 0.4278], ["C", 0.3333, 0.1667, 0.4278], ["C", 0.5, 0.5, 0.4278], ["C", 0.6667, 0.8333, 0.4278], ["C", 0.5, 1.0, 0.4278], ["C", 0.6667, 0.3333, 0.4278], ["C", 0.8333, 0.6667, 0.4278], ["C", 0.8333, 0.1667, 0.4278], ["Si", 1.0, 0.5, 0.3857], ["Si", 0.1667, 0.8333, 0.3857], ["Si", 0.0, 0.0, 0.3857], ["Si", 0.1667, 0.3333, 0.3857], ["Si", 0.3333, 0.6667, 0.3857], ["Si", 0.3333, 0.1667, 0.3857], ["Si", 0.5, 0.5, 0.3857], ["Si", 0.6667, 0.8333, 0.3857], ["Si", 0.5, 1.0, 0.3857], ["Si", 0.6667, 0.3333, 0.3857], ["Si", 0.8333, 0.6667, 0.3857], ["Si", 0.8333, 0.1667, 0.3857], ["C", 0.1667, 0.6667, 0.3717], ["C", 0.3333, 0.0, 0.3717], ["C", 0.1667, 0.1667, 0.3717], ["C", 0.3333, 0.5, 0.3717], ["C", 0.5, 0.8333, 0.3717], ["C", 0.5, 0.3333, 0.3717], ["C", 0.6667, 0.6667, 0.3717], ["C", 0.8333, 0.0, 0.3717], ["C", 0.6667, 0.1667, 0.3717], ["C", 0.8333, 0.5, 0.3717], ["C", 0.0, 0.8333, 0.3717], ["C", 0.0, 0.3333, 0.3717], ["H", 0.1667, 0.6667, 0.3478], ["H", 0.3333, 0.0, 0.3478], ["H", 0.1667, 0.1667, 0.3478], ["H", 0.3333, 0.5, 0.3478], ["H", 0.5, 0.8333, 0.3478], ["H", 0.5, 0.3333, 0.3478], ["H", 0.6667, 0.6667, 0.3478], ["H", 0.8333, 0.0, 0.3478], ["H", 0.6667, 0.1667, 0.3478], ["H", 0.8333, 0.5, 0.3478], ["H", 0.0, 0.8333, 0.3478], ["H", 0.0, 0.3333, 0.3478], ["Si", 0.9978, 0.5015, 0.9997], ["Si", 0.1653, 0.8336, 0.0005], ["Si", 0.9988, 0.0023, 0.0002], ["Si", 0.1648, 0.3294, 0.9991], ["Si", 0.3247, 0.6641, 0.9983], ["Si", 0.3299, 0.1663, 0.9992], ["Si", 0.5016, 0.5037, 0.9995], ["Si", 0.6664, 0.8385, 0.0014], ["Si", 0.4948, 0.003, 0.9985], ["Si", 0.6683, 0.3332, 0.9983], ["Si", 0.8331, 0.6666, 0.0014], ["Si", 0.8335, 0.1675, 1.0], ["C", 0.163, 0.6668, 0.0144], ["C", 0.3306, 0.0014, 0.0142], ["C", 0.1659, 0.166, 0.0146], ["C", 0.3319, 0.5, 0.0126], ["C", 0.4952, 0.8338, 0.0123], ["C", 0.4999, 0.3338, 0.0123], ["C", 0.6663, 0.6699, 0.0145], ["C", 0.8332, 0.0025, 0.0147], ["C", 0.6653, 0.1664, 0.0132], ["C", 0.8308, 0.4989, 0.0141], ["C", 0.999, 0.8347, 0.0138], ["C", 0.9999, 0.3346, 0.0134], ["Si", 0.166, 0.6665, 0.056], ["Si", 0.333, 0.0005, 0.0559], ["Si", 0.1668, 0.1666, 0.0561], ["Si", 0.3329, 0.5, 0.0553], ["Si", 0.4986, 0.8334, 0.0553], ["Si", 0.5, 0.3332, 0.0552], ["Si", 0.6664, 0.6671, 0.0562], ["Si", 0.8336, 0.0007, 0.0563], ["Si", 0.6663, 0.1667, 0.0555], ["Si", 0.8327, 0.4993, 0.056], ["Si", 0.0002, 0.8338, 0.056], ["Si", 0.0002, 0.3336, 0.0556], ["C", 0.1667, 0.5, 0.0699], ["C", 0.3333, 0.8333, 0.0699], ["C", 0.1667, 1.0, 0.0699], ["C", 0.3333, 0.3333, 0.0699], ["C", 0.5, 0.6667, 0.0699], ["C", 0.5, 0.1667, 0.0699], ["C", 0.6667, 0.5, 0.0699], ["C", 0.8333, 0.8333, 0.0699], ["C", 0.6667, 1.0, 0.0699], ["C", 0.8333, 0.3333, 0.0699], ["C", 0.0, 0.6667, 0.0699], ["C", 0.0, 0.1667, 0.0699], ["Si", 0.1667, 0.5, 0.1121], ["Si", 0.3333, 0.8333, 0.1121], ["Si", 0.1667, 1.0, 0.1121], ["Si", 0.3333, 0.3333, 0.1121], ["Si", 0.5, 0.6667, 0.1121], ["Si", 0.5, 0.1667, 0.1121], ["Si", 0.6667, 0.5, 0.1121], ["Si", 0.8333, 0.8333, 0.1121], ["Si", 0.6667, 1.0, 0.1121], ["Si", 0.8333, 0.3333, 0.1121], ["Si", 0.0, 0.6667, 0.1121], ["Si", 0.0, 0.1667, 0.1121], ["C", 0.1667, 0.6667, 0.1261], ["C", 0.3333, 0.0, 0.1261], ["C", 0.1667, 0.1667, 0.1261], ["C", 0.3333, 0.5, 0.1261], ["C", 0.5, 0.8333, 0.1261], ["C", 0.5, 0.3333, 0.1261], ["C", 0.6667, 0.6667, 0.1261], ["C", 0.8333, 0.0, 0.1261], ["C", 0.6667, 0.1667, 0.1261], ["C", 0.8333, 0.5, 0.1261], ["C", 0.0, 0.8333, 0.1261], ["C", 0.0, 0.3333, 0.1261], ["Si", 0.1667, 0.6667, 0.1681], ["Si", 0.3333, 0.0, 0.1681], ["Si", 0.1667, 0.1667, 0.1681], ["Si", 0.3333, 0.5, 0.1681], ["Si", 0.5, 0.8333, 0.1681], ["Si", 0.5, 0.3333, 0.1681], ["Si", 0.6667, 0.6667, 0.1681], ["Si", 0.8333, 0.0, 0.1681], ["Si", 0.6667, 0.1667, 0.1681], ["Si", 0.8333, 0.5, 0.1681], ["Si", 0.0, 0.8333, 0.1681], ["Si", 0.0, 0.3333, 0.1681], ["C", 1.0, 0.5, 0.182], ["C", 0.1667, 0.8333, 0.182], ["C", 0.0, 0.0, 0.182], ["C", 0.1667, 0.3333, 0.182], ["C", 0.3333, 0.6667, 0.182], ["C", 0.3333, 0.1667, 0.182], ["C", 0.5, 0.5, 0.182], ["C", 0.6667, 0.8333, 0.182], ["C", 0.5, 1.0, 0.182], ["C", 0.6667, 0.3333, 0.182], ["C", 0.8333, 0.6667, 0.182], ["C", 0.8333, 0.1667, 0.182], ["Si", 1.0, 0.5, 0.2241], ["Si", 0.1667, 0.8333, 0.2241], ["Si", 0.0, 0.0, 0.2241], ["Si", 0.1667, 0.3333, 0.2241], ["Si", 0.3333, 0.6667, 0.2241], ["Si", 0.3333, 0.1667, 0.2241], ["Si", 0.5, 0.5, 0.2241], ["Si", 0.6667, 0.8333, 0.2241], ["Si", 0.5, 1.0, 0.2241], ["Si", 0.6667, 0.3333, 0.2241], ["Si", 0.8333, 0.6667, 0.2241], ["Si", 0.8333, 0.1667, 0.2241], ["C", 0.1667, 0.6667, 0.2381], ["C", 0.3333, 0.0, 0.2381], ["C", 0.1667, 0.1667, 0.2381], ["C", 0.3333, 0.5, 0.2381], ["C", 0.5, 0.8333, 0.2381], ["C", 0.5, 0.3333, 0.2381], ["C", 0.6667, 0.6667, 0.2381], ["C", 0.8333, 0.0, 0.2381], ["C", 0.6667, 0.1667, 0.2381], ["C", 0.8333, 0.5, 0.2381], ["C", 0.0, 0.8333, 0.2381], ["C", 0.0, 0.3333, 0.2381], ["H", 0.1667, 0.6667, 0.262], ["H", 0.3333, 0.0, 0.262], ["H", 0.1667, 0.1667, 0.262], ["H", 0.3333, 0.5, 0.262], ["H", 0.5, 0.8333, 0.262], ["H", 0.5, 0.3333, 0.262], ["H", 0.6667, 0.6667, 0.262], ["H", 0.8333, 0.0, 0.262], ["H", 0.6667, 0.1667, 0.262], ["H", 0.8333, 0.5, 0.262], ["H", 0.0, 0.8333, 0.262], ["H", 0.0, 0.3333, 0.262], ["O", 0.9731, 0.1182, 0.9115], ["O", 0.3874, 0.2551, 0.8589], ["O", 0.4212, 0.7208, 0.6961], ["O", 0.0486, 0.677, 0.9086], ["O", 0.1929, 0.031, 0.914], ["Ti", 0.6664, 0.2396, 0.7839], ["O", 0.5004, 0.0287, 0.6472], ["O", 0.6533, 0.1852, 0.6919], ["O", 0.9163, 0.5208, 0.7044], ["O", 0.2611, 0.8229, 0.7912], ["O", 0.3698, 0.422, 0.8066], ["O", 0.6634, 0.8308, 0.6454], ["Ti", 0.2562, 0.3865, 0.73], ["Ti", 0.4187, 0.9106, 0.8241], ["O", 0.8114, 0.284, 0.8137], ["La", 0.1477, 0.7034, 0.6869], ["Ti", 0.1676, 0.4018, 0.8924], ["O", 0.1737, 0.3515, 0.6474], ["O", 0.8226, 0.6845, 0.8661], ["O", 0.697, 0.7152, 0.7001], ["Ti", 0.2354, 0.6381, 0.7777], ["O", 0.5257, 0.5219, 0.9633], ["O", 0.6181, 0.6315, 0.8117], ["Ti", 0.8299, 0.3286, 0.9334], ["O", 0.0421, 0.2095, 0.8224], ["Ti", 0.3436, 0.1332, 0.7416], ["Ti", 0.3314, 0.5351, 0.6728], ["O", 0.7706, 0.4221, 0.9063], ["O", 0.6357, 0.8657, 0.7352], ["Ti", 0.8206, 0.3787, 0.6771], ["O", 0.6234, 0.3803, 0.7909], ["O", 0.3998, 0.7207, 0.8143], ["O", 0.6803, 0.8487, 0.9645], ["O", 0.5112, 0.9467, 0.8608], ["O", 0.2932, 0.6516, 0.9628], ["Ti", 0.7158, 0.7579, 0.8835], ["O", 0.6371, 0.889, 0.9071], ["O", 0.0823, 0.3204, 0.7468], ["O", 0.9756, 0.2807, 0.8684], ["O", 0.0711, 0.8859, 0.699], ["O", 0.6315, 0.4034, 0.6891], ["O", 0.8083, 0.9188, 0.8503], ["Ti", 0.9628, 0.108, 0.8571], ["La", 0.8787, 0.8798, 0.7356], ["O", 0.9731, 0.5187, 0.8525], ["O", 0.0185, 0.4092, 0.9181], ["La", 0.5098, 0.3514, 0.9224], ["O", 0.9221, 0.2972, 0.6968], ["O", 0.123, 0.0954, 0.8616], ["O", 0.9821, 0.8164, 0.8075], ["O", 0.6813, 0.3325, 0.9616], ["O", 0.1714, 0.8361, 0.9638], ["O", 0.3088, 0.6601, 0.6455], ["Ti", 0.5354, 0.4805, 0.7807], ["O", 0.8145, 0.3199, 0.755], ["Ti", 0.3079, 0.9739, 0.9385], ["Ti", 0.2459, 0.2588, 0.8298], ["Ti", 0.1708, 0.0398, 0.6765], ["O", 0.2465, 0.1293, 0.8052], ["Ti", 0.1553, 0.6149, 0.932], ["O", 0.8334, 0.1647, 0.9633], ["O", 0.5491, 0.059, 0.8045], ["O", 0.1719, 0.8603, 0.6477], ["O", 0.1705, 0.9803, 0.7572], ["O", 0.7946, 0.6375, 0.647], ["O", 0.632, 0.6115, 0.7528], ["O", 0.4752, 0.0128, 0.9627], ["O", 0.5385, 0.6767, 0.8649], ["Ti", 0.5167, 0.199, 0.6725], ["Ti", 0.2907, 0.0769, 0.8734], ["O", 0.4514, 0.1163, 0.9023], ["Ti", 0.1329, 0.1542, 0.9362], ["Ti", 0.9064, 0.5803, 0.8825], ["Ti", 0.976, 0.4092, 0.734], ["O", 0.8814, 0.0346, 0.6982], ["O", 0.433, 0.4893, 0.7012], ["Ti", 0.5283, 0.978, 0.8992], ["O", 0.1603, 0.3032, 0.9635], ["O", 0.3529, 0.5712, 0.7533], ["Ti", 0.8034, 0.8055, 0.8155], ["O", 0.6274, 0.5951, 0.9106], ["O", 0.1152, 0.4994, 0.8011], ["O", 0.0288, 0.0381, 0.6481], ["O", 0.9976, 0.0136, 0.9639], ["O", 0.3572, 0.0988, 0.7001], ["O", 0.3208, 0.16, 0.962], ["O", 0.1631, 0.1933, 0.6979], ["Ti", 0.7976, 0.016, 0.9316], ["O", 0.8273, 0.6648, 0.9648], ["O", 0.2579, 0.4386, 0.8539], ["Ti", 0.6428, 0.5679, 0.6745], ["Ti", 0.6997, 0.6974, 0.9453], ["O", 0.26, 0.3158, 0.9109], ["Ti", 0.9971, 0.1899, 0.6769], ["Ti", 0.4318, 0.5892, 0.8335], ["O", 0.2638, 0.5842, 0.904], ["Ti", 0.5272, 0.681, 0.7274], ["O", 0.3679, 0.3166, 0.7506], ["O", 0.4885, 0.5158, 0.6458], ["O", 0.9893, 0.5024, 0.9634], ["O", 0.1173, 0.6068, 0.7455], ["O", 0.3417, 0.8532, 0.9156], ["O", 0.8115, 0.9032, 0.7851], ["La", 0.6343, 0.9523, 0.6833], ["O", 0.8269, 0.845, 0.9191], ["O", 0.6744, 0.3236, 0.6432], ["O", 0.2766, 0.9534, 0.8417], ["O", 0.3424, 0.1703, 0.6466], ["Ti", 0.9825, 0.3764, 0.8303], ["O", 0.8486, 0.1686, 0.6469], ["O", 0.725, 0.1442, 0.9149], ["Ti", 0.1673, 0.9322, 0.7978], ["O", 0.9777, 0.4979, 0.6481], ["O", 0.4996, 0.1453, 0.7554], ["O", 0.1852, 0.4735, 0.6993]]}, "structure_after_r2scan": {"lattice_angstrom": [[9.228, 5.328, 0.0], [-9.228, 5.328, 0.0], [0.0, 0.0, 44.939]], "sites_fractional": [["Si", 0.9978, 0.4991, 0.61], ["Si", 0.1676, 0.8381, 0.6106], ["Si", 0.003, 0.0029, 0.6103], ["Si", 0.1683, 0.3357, 0.6106], ["Si", 0.3295, 0.6668, 0.6098], ["Si", 0.3353, 0.1676, 0.6099], ["Si", 0.4981, 0.5036, 0.6087], ["Si", 0.666, 0.8332, 0.6102], ["Si", 0.4997, 0.0031, 0.6107], ["Si", 0.6703, 0.3322, 0.6079], ["Si", 0.8259, 0.661, 0.6107], ["Si", 0.8355, 0.167, 0.6097], ["C", 0.164, 0.6687, 0.5967], ["C", 0.3334, 0.0013, 0.5957], ["C", 0.169, 0.1691, 0.5963], ["C", 0.3317, 0.5014, 0.5955], ["C", 0.498, 0.8343, 0.5968], ["C", 0.5017, 0.3356, 0.5965], ["C", 0.6655, 0.6671, 0.5954], ["C", 0.8353, 0.0007, 0.5965], ["C", 0.668, 0.1649, 0.5952], ["C", 0.8339, 0.5007, 0.5954], ["C", 0.9968, 0.8319, 0.5977], ["C", 0.0013, 0.3345, 0.5961], ["Si", 0.166, 0.6672, 0.5542], ["Si", 0.3333, 0.9999, 0.5539], ["Si", 0.1671, 0.1672, 0.5541], ["Si", 0.3328, 0.5002, 0.5537], ["Si", 0.4994, 0.8335, 0.5544], ["Si", 0.5001, 0.3336, 0.5539], ["Si", 0.6666, 0.6667, 0.5537], ["Si", 0.8338, 0.0001, 0.5542], ["Si", 0.6669, 0.1657, 0.5536], ["Si", 0.8337, 0.5003, 0.5536], ["Si", 0.999, 0.8328, 0.5545], ["Si", 0.0003, 0.3335, 0.554], ["C", 0.1667, 0.5, 0.5399], ["C", 0.3333, 0.8333, 0.5399], ["C", 0.1667, 1.0, 0.5399], ["C", 0.3333, 0.3333, 0.5399], ["C", 0.5, 0.6667, 0.5399], ["C", 0.5, 0.1667, 0.5399], ["C", 0.6667, 0.5, 0.5399], ["C", 0.8333, 0.8333, 0.5399], ["C", 0.6667, 1.0, 0.5399], ["C", 0.8333, 0.3333, 0.5399], ["C", 0.0, 0.6667, 0.5399], ["C", 0.0, 0.1667, 0.5399], ["Si", 0.1667, 0.5, 0.4977], ["Si", 0.3333, 0.8333, 0.4977], ["Si", 0.1667, 1.0, 0.4977], ["Si", 0.3333, 0.3333, 0.4977], ["Si", 0.5, 0.6667, 0.4977], ["Si", 0.5, 0.1667, 0.4977], ["Si", 0.6667, 0.5, 0.4977], ["Si", 0.8333, 0.8333, 0.4977], ["Si", 0.6667, 1.0, 0.4977], ["Si", 0.8333, 0.3333, 0.4977], ["Si", 0.0, 0.6667, 0.4977], ["Si", 0.0, 0.1667, 0.4977], ["C", 0.1667, 0.6667, 0.4837], ["C", 0.3333, 0.0, 0.4837], ["C", 0.1667, 0.1667, 0.4837], ["C", 0.3333, 0.5, 0.4837], ["C", 0.5, 0.8333, 0.4837], ["C", 0.5, 0.3333, 0.4837], ["C", 0.6667, 0.6667, 0.4837], ["C", 0.8333, 0.0, 0.4837], ["C", 0.6667, 0.1667, 0.4837], ["C", 0.8333, 0.5, 0.4837], ["C", 0.0, 0.8333, 0.4837], ["C", 0.0, 0.3333, 0.4837], ["Si", 0.1667, 0.6667, 0.4417], ["Si", 0.3333, 0.0, 0.4417], ["Si", 0.1667, 0.1667, 0.4417], ["Si", 0.3333, 0.5, 0.4417], ["Si", 0.5, 0.8333, 0.4417], ["Si", 0.5, 0.3333, 0.4417], ["Si", 0.6667, 0.6667, 0.4417], ["Si", 0.8333, 0.0, 0.4417], ["Si", 0.6667, 0.1667, 0.4417], ["Si", 0.8333, 0.5, 0.4417], ["Si", 0.0, 0.8333, 0.4417], ["Si", 0.0, 0.3333, 0.4417], ["C", 1.0, 0.5, 0.4278], ["C", 0.1667, 0.8333, 0.4278], ["C", 0.0, 0.0, 0.4278], ["C", 0.1667, 0.3333, 0.4278], ["C", 0.3333, 0.6667, 0.4278], ["C", 0.3333, 0.1667, 0.4278], ["C", 0.5, 0.5, 0.4278], ["C", 0.6667, 0.8333, 0.4278], ["C", 0.5, 1.0, 0.4278], ["C", 0.6667, 0.3333, 0.4278], ["C", 0.8333, 0.6667, 0.4278], ["C", 0.8333, 0.1667, 0.4278], ["Si", 1.0, 0.5, 0.3857], ["Si", 0.1667, 0.8333, 0.3857], ["Si", 0.0, 0.0, 0.3857], ["Si", 0.1667, 0.3333, 0.3857], ["Si", 0.3333, 0.6667, 0.3857], ["Si", 0.3333, 0.1667, 0.3857], ["Si", 0.5, 0.5, 0.3857], ["Si", 0.6667, 0.8333, 0.3857], ["Si", 0.5, 1.0, 0.3857], ["Si", 0.6667, 0.3333, 0.3857], ["Si", 0.8333, 0.6667, 0.3857], ["Si", 0.8333, 0.1667, 0.3857], ["C", 0.1667, 0.6667, 0.3717], ["C", 0.3333, 0.0, 0.3717], ["C", 0.1667, 0.1667, 0.3717], ["C", 0.3333, 0.5, 0.3717], ["C", 0.5, 0.8333, 0.3717], ["C", 0.5, 0.3333, 0.3717], ["C", 0.6667, 0.6667, 0.3717], ["C", 0.8333, 0.0, 0.3717], ["C", 0.6667, 0.1667, 0.3717], ["C", 0.8333, 0.5, 0.3717], ["C", 0.0, 0.8333, 0.3717], ["C", 0.0, 0.3333, 0.3717], ["H", 0.1667, 0.6667, 0.3478], ["H", 0.3333, 0.0, 0.3478], ["H", 0.1667, 0.1667, 0.3478], ["H", 0.3333, 0.5, 0.3478], ["H", 0.5, 0.8333, 0.3478], ["H", 0.5, 0.3333, 0.3478], ["H", 0.6667, 0.6667, 0.3478], ["H", 0.8333, 0.0, 0.3478], ["H", 0.6667, 0.1667, 0.3478], ["H", 0.8333, 0.5, 0.3478], ["H", 0.0, 0.8333, 0.3478], ["H", 0.0, 0.3333, 0.3478], ["Si", 0.999, 0.4986, 0.9999], ["Si", 0.1669, 0.8319, 0.0005], ["Si", 0.9991, 0.0002, 0.0002], ["Si", 0.1668, 0.3273, 0.9991], ["Si", 0.3262, 0.6617, 0.9985], ["Si", 0.3311, 0.164, 0.9996], ["Si", 0.5026, 0.5011, 0.9996], ["Si", 0.6676, 0.8364, 0.0013], ["Si", 0.4969, 0.0014, 0.9989], ["Si", 0.6703, 0.3309, 0.9987], ["Si", 0.8349, 0.6643, 0.0016], ["Si", 0.835, 0.1653, 0.0003], ["C", 0.1642, 0.6649, 0.0142], ["C", 0.3322, 0.9996, 0.0143], ["C", 0.1667, 0.1638, 0.0145], ["C", 0.3333, 0.4981, 0.0126], ["C", 0.4966, 0.8318, 0.0122], ["C", 0.5014, 0.3318, 0.0122], ["C", 0.6676, 0.668, 0.0143], ["C", 0.8338, 0.0002, 0.0147], ["C", 0.667, 0.1645, 0.0134], ["C", 0.8326, 0.4971, 0.0142], ["C", 0.0004, 0.8333, 0.0137], ["C", 0.0018, 0.3327, 0.0134], ["Si", 0.1661, 0.6661, 0.0559], ["Si", 0.333, 0.0, 0.056], ["Si", 0.1667, 0.166, 0.0561], ["Si", 0.3331, 0.4995, 0.0553], ["Si", 0.4988, 0.8329, 0.0553], ["Si", 0.5002, 0.3327, 0.0553], ["Si", 0.6666, 0.6669, 0.0562], ["Si", 0.8336, 0.0003, 0.0564], ["Si", 0.6665, 0.1662, 0.0556], ["Si", 0.833, 0.499, 0.0561], ["Si", 0.0004, 0.8337, 0.056], ["Si", 0.0006, 0.3333, 0.0556], ["C", 0.1667, 0.5, 0.0699], ["C", 0.3333, 0.8333, 0.0699], ["C", 0.1667, 1.0, 0.0699], ["C", 0.3333, 0.3333, 0.0699], ["C", 0.5, 0.6667, 0.0699], ["C", 0.5, 0.1667, 0.0699], ["C", 0.6667, 0.5, 0.0699], ["C", 0.8333, 0.8333, 0.0699], ["C", 0.6667, 1.0, 0.0699], ["C", 0.8333, 0.3333, 0.0699], ["C", 0.0, 0.6667, 0.0699], ["C", 0.0, 0.1667, 0.0699], ["Si", 0.1667, 0.5, 0.1121], ["Si", 0.3333, 0.8333, 0.1121], ["Si", 0.1667, 1.0, 0.1121], ["Si", 0.3333, 0.3333, 0.1121], ["Si", 0.5, 0.6667, 0.1121], ["Si", 0.5, 0.1667, 0.1121], ["Si", 0.6667, 0.5, 0.1121], ["Si", 0.8333, 0.8333, 0.1121], ["Si", 0.6667, 1.0, 0.1121], ["Si", 0.8333, 0.3333, 0.1121], ["Si", 0.0, 0.6667, 0.1121], ["Si", 0.0, 0.1667, 0.1121], ["C", 0.1667, 0.6667, 0.1261], ["C", 0.3333, 0.0, 0.1261], ["C", 0.1667, 0.1667, 0.1261], ["C", 0.3333, 0.5, 0.1261], ["C", 0.5, 0.8333, 0.1261], ["C", 0.5, 0.3333, 0.1261], ["C", 0.6667, 0.6667, 0.1261], ["C", 0.8333, 0.0, 0.1261], ["C", 0.6667, 0.1667, 0.1261], ["C", 0.8333, 0.5, 0.1261], ["C", 0.0, 0.8333, 0.1261], ["C", 0.0, 0.3333, 0.1261], ["Si", 0.1667, 0.6667, 0.1681], ["Si", 0.3333, 0.0, 0.1681], ["Si", 0.1667, 0.1667, 0.1681], ["Si", 0.3333, 0.5, 0.1681], ["Si", 0.5, 0.8333, 0.1681], ["Si", 0.5, 0.3333, 0.1681], ["Si", 0.6667, 0.6667, 0.1681], ["Si", 0.8333, 0.0, 0.1681], ["Si", 0.6667, 0.1667, 0.1681], ["Si", 0.8333, 0.5, 0.1681], ["Si", 0.0, 0.8333, 0.1681], ["Si", 0.0, 0.3333, 0.1681], ["C", 1.0, 0.5, 0.182], ["C", 0.1667, 0.8333, 0.182], ["C", 0.0, 0.0, 0.182], ["C", 0.1667, 0.3333, 0.182], ["C", 0.3333, 0.6667, 0.182], ["C", 0.3333, 0.1667, 0.182], ["C", 0.5, 0.5, 0.182], ["C", 0.6667, 0.8333, 0.182], ["C", 0.5, 1.0, 0.182], ["C", 0.6667, 0.3333, 0.182], ["C", 0.8333, 0.6667, 0.182], ["C", 0.8333, 0.1667, 0.182], ["Si", 1.0, 0.5, 0.2241], ["Si", 0.1667, 0.8333, 0.2241], ["Si", 0.0, 0.0, 0.2241], ["Si", 0.1667, 0.3333, 0.2241], ["Si", 0.3333, 0.6667, 0.2241], ["Si", 0.3333, 0.1667, 0.2241], ["Si", 0.5, 0.5, 0.2241], ["Si", 0.6667, 0.8333, 0.2241], ["Si", 0.5, 1.0, 0.2241], ["Si", 0.6667, 0.3333, 0.2241], ["Si", 0.8333, 0.6667, 0.2241], ["Si", 0.8333, 0.1667, 0.2241], ["C", 0.1667, 0.6667, 0.2381], ["C", 0.3333, 0.0, 0.2381], ["C", 0.1667, 0.1667, 0.2381], ["C", 0.3333, 0.5, 0.2381], ["C", 0.5, 0.8333, 0.2381], ["C", 0.5, 0.3333, 0.2381], ["C", 0.6667, 0.6667, 0.2381], ["C", 0.8333, 0.0, 0.2381], ["C", 0.6667, 0.1667, 0.2381], ["C", 0.8333, 0.5, 0.2381], ["C", 0.0, 0.8333, 0.2381], ["C", 0.0, 0.3333, 0.2381], ["H", 0.1667, 0.6667, 0.262], ["H", 0.3333, 0.0, 0.262], ["H", 0.1667, 0.1667, 0.262], ["H", 0.3333, 0.5, 0.262], ["H", 0.5, 0.8333, 0.262], ["H", 0.5, 0.3333, 0.262], ["H", 0.6667, 0.6667, 0.262], ["H", 0.8333, 0.0, 0.262], ["H", 0.6667, 0.1667, 0.262], ["H", 0.8333, 0.5, 0.262], ["H", 0.0, 0.8333, 0.262], ["H", 0.0, 0.3333, 0.262], ["O", 0.9849, 0.1085, 0.911], ["O", 0.3989, 0.2434, 0.8567], ["O", 0.4241, 0.7129, 0.6973], ["O", 0.0594, 0.6668, 0.9085], ["O", 0.2107, 0.0298, 0.9138], ["Ti", 0.6711, 0.2149, 0.783], ["O", 0.503, 0.021, 0.647], ["O", 0.6604, 0.1832, 0.6915], ["O", 0.9064, 0.4754, 0.7019], ["O", 0.2649, 0.8032, 0.791], ["O", 0.3798, 0.4084, 0.8061], ["O", 0.6658, 0.8306, 0.6457], ["Ti", 0.2662, 0.3816, 0.7322], ["Ti", 0.4281, 0.8916, 0.8241], ["O", 0.8136, 0.2635, 0.8138], ["La", 0.1307, 0.6748, 0.686], ["Ti", 0.1764, 0.3914, 0.8924], ["O", 0.175, 0.3426, 0.6475], ["O", 0.8315, 0.6722, 0.8671], ["O", 0.6885, 0.6924, 0.7006], ["Ti", 0.2288, 0.618, 0.7776], ["O", 0.5272, 0.5166, 0.9633], ["O", 0.6319, 0.6122, 0.8131], ["Ti", 0.8377, 0.3206, 0.935], ["O", 0.0492, 0.1945, 0.8234], ["Ti", 0.3413, 0.1131, 0.7408], ["Ti", 0.318, 0.5152, 0.6727], ["O", 0.7785, 0.4127, 0.9069], ["O", 0.6412, 0.8546, 0.7359], ["Ti", 0.8355, 0.3337, 0.6729], ["O", 0.6368, 0.3626, 0.7895], ["O", 0.4058, 0.7025, 0.815], ["O", 0.6838, 0.8447, 0.9642], ["O", 0.5249, 0.9404, 0.8603], ["O", 0.2954, 0.6466, 0.9628], ["Ti", 0.7261, 0.7488, 0.8845], ["O", 0.653, 0.8855, 0.9063], ["O", 0.0847, 0.3004, 0.7465], ["O", 0.987, 0.2714, 0.869], ["O", 0.0658, 0.8596, 0.6988], ["O", 0.5817, 0.376, 0.6887], ["O", 0.8248, 0.9073, 0.851], ["Ti", 0.9763, 0.096, 0.8589], ["La", 0.8767, 0.8587, 0.7353], ["O", 0.9753, 0.5019, 0.8528], ["O", 0.0273, 0.3953, 0.9192], ["La", 0.5205, 0.3433, 0.9238], ["O", 0.9314, 0.2617, 0.697], ["O", 0.137, 0.0842, 0.8619], ["O", 0.9942, 0.7989, 0.8098], ["O", 0.6856, 0.3274, 0.9619], ["O", 0.1758, 0.835, 0.9638], ["O", 0.307, 0.651, 0.6463], ["Ti", 0.5496, 0.4667, 0.7821], ["O", 0.8111, 0.2807, 0.7538], ["Ti", 0.3157, 0.9644, 0.9385], ["Ti", 0.2529, 0.2447, 0.8291], ["Ti", 0.1726, 0.0081, 0.6749], ["O", 0.2504, 0.1138, 0.8045], ["Ti", 0.1574, 0.598, 0.9322], ["O", 0.839, 0.1621, 0.9635], ["O", 0.5576, 0.0303, 0.8023], ["O", 0.1716, 0.8543, 0.6474], ["O", 0.1716, 0.96, 0.7573], ["O", 0.7951, 0.6306, 0.6469], ["O", 0.6282, 0.5942, 0.7532], ["O", 0.4808, 0.0129, 0.963], ["O", 0.5512, 0.6721, 0.8645], ["Ti", 0.5153, 0.1947, 0.6727], ["Ti", 0.3087, 0.0694, 0.8728], ["O", 0.4691, 0.115, 0.9008], ["Ti", 0.147, 0.1503, 0.9374], ["Ti", 0.913, 0.567, 0.8829], ["Ti", 0.9743, 0.3814, 0.7327], ["O", 0.8737, 0.9985, 0.6963], ["O", 0.4171, 0.4733, 0.7019], ["Ti", 0.5433, 0.9749, 0.8987], ["O", 0.1657, 0.2999, 0.9633], ["O", 0.3513, 0.5607, 0.7539], ["Ti", 0.8163, 0.7887, 0.8171], ["O", 0.6328, 0.587, 0.911], ["O", 0.1189, 0.4797, 0.8022], ["O", 0.0278, 0.023, 0.6472], ["O", 0.9966, 0.0113, 0.9636], ["O", 0.3525, 0.0697, 0.6993], ["O", 0.3213, 0.1557, 0.9622], ["O", 0.1592, 0.1643, 0.6963], ["Ti", 0.8118, 0.0104, 0.9321], ["O", 0.8312, 0.6604, 0.9651], ["O", 0.2715, 0.4249, 0.8543], ["Ti", 0.6392, 0.5532, 0.6732], ["Ti", 0.7011, 0.6898, 0.9462], ["O", 0.2708, 0.3084, 0.9112], ["Ti", 0.0027, 0.1538, 0.6766], ["Ti", 0.4426, 0.5749, 0.834], ["O", 0.2697, 0.5746, 0.9036], ["Ti", 0.5265, 0.6725, 0.7271], ["O", 0.3648, 0.2965, 0.7499], ["O", 0.4878, 0.513, 0.6457], ["O", 0.9904, 0.4936, 0.9633], ["O", 0.1031, 0.5794, 0.7467], ["O", 0.3571, 0.8517, 0.9149], ["O", 0.8221, 0.8811, 0.7861], ["La", 0.63, 0.9435, 0.6838], ["O", 0.8346, 0.8354, 0.9199], ["O", 0.681, 0.3221, 0.6442], ["O", 0.2903, 0.9443, 0.8402], ["O", 0.3437, 0.1626, 0.6466], ["Ti", 0.9836, 0.358, 0.8308], ["O", 0.8474, 0.1725, 0.6467], ["O", 0.7362, 0.1376, 0.9152], ["Ti", 0.1761, 0.9166, 0.7981], ["O", 0.9849, 0.4895, 0.6468], ["O", 0.4942, 0.1235, 0.7556], ["O", 0.1787, 0.4697, 0.6998]]}, "definitions": "The barrier for holes is the channel's valence edge less the insulator's, and that for electrons is the insulator's conduction edge less the channel's. By our own rule, the glass's valence edge passes over one filled level for every 20 anions, which in oxides usually puts it 0.2 to 0.7 eV under the highest, and with nitrogen can put it further. Its conduction edge passes over up to as many empty levels that are spread over fewer than ten atoms.", "run_times": ["r²SCAN and HSE06 on the channel's crystal (8 atoms): 8 s on 16 vCPUs (Intel Xeon).", "melt, quench and vibrations of the glass with PET-MAD, 6 runs (103 atoms): 2,881 to 3,139 s each on 4 vCPUs (AMD EPYC).", "r²SCAN relaxation of the glass in the DFT code, 6 runs (103 atoms): 162 to 531 s each on 16 vCPUs (AMD EPYC, Intel Xeon).", "levels of the glass in the DFT code, once with HSE06 and twice with dielectric-dependent PBE0, 6 runs (103 atoms): 287 to 853 s each on 16 vCPUs (AMD EPYC, Intel Xeon).", "melt and quench of the insulator on the channel with PET-MAD, 10 runs (283 atoms): 866 to 1,458 s each on 16 vCPUs (AMD EPYC, Intel Xeon).", "r²SCAN relaxation of the stack in the DFT code, 10 runs (379 atoms): 269 to 809 s each on 16 vCPUs (Intel Xeon)."]}